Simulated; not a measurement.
{"title": "H(g) + SiH₃* → SiH₂* + H₂(g), at a surface C atom at a step's edge on otherwise H-covered 4H-SiC(0001) with bilayer steps", "sort": "abstraction by a radical", "process": "epitaxy on 4H-SiC from the vapour, or its doping, pretreatment or contamination", "equation": "H(g) + SiH₃* → SiH₂* + H₂(g)", "surface": "H-covered 4H-SiC(0001) with bilayer steps: the face that ends in Si, with a strip of the top bilayer, four zigzag chains wide, that runs along ⟨11-20⟩ and repeats every eight. The slab is two atomic layers thinner between the strips. The site is at the edge that ends in atoms with one dangling bond each. At the other edge, a top atom of Si is bonded to the lower terrace, and one of C bears two H. The terraces are far narrower than an off-axis wafer's, and only one of the polytype's two sorts of bilayer is on top. Each dangling bond bears H, except at the reacting site. The site is two neighbouring atoms of a step's edge (C and C), of which the first bears SiH₃ and the second H. The step takes place at the first of those two atoms. In the equation, * marks a group on the surface.", "molecules": ["atomic hydrogen"], "series": [{"series": "abstraction by a radical, as the face changes (reaction: H(g) + SiH₃* → SiH₂* + H₂(g); crystal: 4H-SiC; cover of the other sites: H; other atom's group: H)", "what_changes": "the face", "here": "(0001) with bilayer steps, at a surface C atom at a step's edge"}, {"series": "abstraction by a radical, as the reaction changes (crystal: 4H-SiC; face: (0001) with bilayer steps; cover of the other sites: H; other atom's group: H; at a surface C atom at a step's edge)", "what_changes": "the reaction", "here": "H(g) + SiH₃* → SiH₂* + H₂(g)"}], "method": {"slab": "The slab has 6 atomic layers, and was built at the bulk's r²SCAN+rVV10 lattice constants. Its lowest two layers are held, as is the underside's ending of H. The top's reconstruction and cover were chosen, and weren't tested against others. For this record DFT relaxed all but the 96 held atoms of the slab's 227 (Si₈₁C₈₀H₆₆), in a periodic cell of 12.30 by 21.30 Å at 90° (2.62 nm²) that is 25 Å high.", "dft": "Plane-wave PAW DFT in our DFT code, with a cutoff of 510 eV (around which the plane waves fade out), the single k-point (0.25, 0.25), Gaussian smearing of 0.02 eV and a dipole correction. Each gas is one molecule in a box, at the same cutoff. Structures were converged on r²SCAN+rVV10's own forces, to 0.03 eV/Å unless a doubt says otherwise, by our optimiser, in which a learned potential only chooses the next point. Each energy is then a single point with a search for lower electronic states, magnetic ones included. The values in HSE06-D3(BJ), rev-vdW-DF2, RPBE and ωB97M-V are such single points on r²SCAN+rVV10's structures, and not those methods' own minima or saddles. RPBE has no dispersion term, so can put a state that dispersion binds, as it does a large adsorbed molecule, far too high.", "search": "Paths were searched with the potential PET-MAD (PET-MAD-S 1.6, learned from r²SCAN without spin), with D3(BJ) added. From 3 choices of reacting atoms it relaxed 80 poses with the bonds half made, tried to climb from 16 of them to saddles, and drove the bonds from 10 other starts, and found 5 paths, repeats included. One of the lowest paths was then tried in DFT. A lower path, or another reaction altogether, may exist. Any barrier between the gas and the path's start wasn't searched for in DFT.", "zero_point_terms": "They are harmonic, from the vibrations of 10 atoms at and around the reacting bonds, with all the others held. Each is for r²SCAN+rVV10's own states, and needn't suit a method whose value is between others."}, "known_errors": ["This sort of step missed our check against measurements. Against 3 measured activation energies for an H atom to take hydrogen from silicon or diamond, with zero-point terms added and the lowest of our mechanisms for each, r²SCAN+rVV10 was off by 0.15 eV on average (131% of their mean size), and too low in each. Most of that error is diamond's, as silicon has almost no barrier.", "In 94 random steps of this kind, a second search with two to four times the tries found a path more than 0.1 eV lower, or one with no barrier, in 6, where barriers averaged 1.0 eV. Six slower ones hadn't ended, and neither search can find a mechanism that wasn't among its routes.", "On our structures, mostly of non-metals, VASP's single points repeated 133 of r²SCAN+rVV10's barriers to 0.008 eV on average (1% of their mean size), and 159 reaction energies to 0.012 eV (1%). A finer k-mesh moved such values by under 0.01 eV on average (under 1%), and by 0.17 eV at most.", "Energies are electronic ones, extrapolated to no smearing, with no zero-point, thermal or entropy terms and no spin–orbit coupling. They hold for this slab and coverage, and the slab's size wasn't varied for this case."], "reacting_bonds": {"site_and_mechanism": "the radical bonds to the H atom", "bonds_to_form": ["H228–H226"], "bonds_to_break": ["Si224–H226"]}, "outcome": "No barrier was found along this path. DFT followed it downhill to the reacted state. It starts 0.03 eV below the reactants apart, with the gas's nearest atom 2.5 Å from one of the surface's.", "values": [{"quantity": "barrier from the path's start to its end", "definition": "No saddle was found, in r²SCAN+rVV10. The other methods didn't test that.", "eV": {"r²SCAN+rVV10": 0.0}}, {"quantity": "reaction energy", "definition": "The energy of the products apart less that of the reactants apart. It's negative where the step releases energy. The surface after was relaxed from this path's end, and may not be in its lowest form.", "eV": {"r²SCAN+rVV10": -0.78, "HSE06-D3(BJ)": -0.62, "rev-vdW-DF2": -0.87, "RPBE": -0.85, "ωB97M-V": -0.56}, "agreement": "The slab's 4 methods with dispersion agree on the sign, and span 0.31 eV, or 40% of r²SCAN+rVV10's value. RPBE, without dispersion, has the same sign as r²SCAN+rVV10.", "zero_point_term_to_add_eV": {"r²SCAN+rVV10": 0.0}}, {"quantity": "reaction energy to the lowest product found", "definition": "The same equation's energy, to the lowest product found, which DFT relaxed from a like state that this or another case had reached on the same face. This case's series take this value. In it Si224 is bonded to H227, H225 and C30.", "eV": {"r²SCAN+rVV10": -1.07, "HSE06-D3(BJ)": -0.92, "rev-vdW-DF2": -1.16, "RPBE": -1.09, "ωB97M-V": -0.84}, "agreement": "The slab's 4 methods with dispersion agree on the sign, and span 0.32 eV, or 30% of r²SCAN+rVV10's value. RPBE, without dispersion, has the same sign as r²SCAN+rVV10."}, {"quantity": "reaction energy before anything leaves", "definition": "The energy of the path's end less that of the reactants apart.", "eV": {"r²SCAN+rVV10": -0.8, "HSE06-D3(BJ)": -0.67, "rev-vdW-DF2": -0.9, "RPBE": -0.85, "ωB97M-V": -0.59}, "agreement": "The slab's 4 methods with dispersion agree on the sign, and span 0.31 eV, or 39% of r²SCAN+rVV10's value. RPBE, without dispersion, has the same sign as r²SCAN+rVV10.", "zero_point_term_to_add_eV": {"r²SCAN+rVV10": 0.04}}, {"quantity": "desorption energy of what leaves", "definition": "The energy of the products apart less that of the path's end. It includes the surface's relaxation afterwards, and no barrier to it was searched for.", "eV": {"r²SCAN+rVV10": 0.02, "HSE06-D3(BJ)": 0.04, "rev-vdW-DF2": 0.03, "RPBE": 0.0, "ωB97M-V": 0.03}, "agreement": "The slab's 4 methods with dispersion agree on the sign, and span 0.02 eV.", "zero_point_term_to_add_eV": {"r²SCAN+rVV10": -0.04}}], "states": {"about": "All of these are r²SCAN+rVV10's, unless a key names another method. An atom's number is its place in the cell, and a bonded neighbour is any atom within about 1.3 times the sum of the covalent radii, which at a saddle can be a mere contact. Energies count from the surface before the step, with any arriving gas far away. Stiff vibrations are the harmonic ones above 1300 cm⁻¹, of the atoms around the reacting bonds alone. Bader's charges are left out where their basins were doubtful, and on a slab with covalent bonds between like atoms, where their signs can mislead. Löwdin's are on another scale, and are too positive by the electrons that their orbitals miss, as their mean shows. Atoms' moments are Hirshfeld's. A slab's gap and edges are those of the whole thin slab at its k-points, surface states and underside included, so they aren't the material's own. Those points omit Γ, so they can overstate even the slab's gap, and serve only to compare states. Where a molecule has no bound empty level, its LUMO is a state of its box. The dipole is the whole cell's, and is positive where its positive end is on top.", "in_order": [{"state": "the surface before the step", "is": "a minimum", "lengths_Å": {"Si224–H226": 1.48}, "stiff_vibrations_per_cm": [2177, 2179, 2230, 2236, 2241], "bonded_neighbours_Å": {"Si224": "H225 1.48, H227 1.48, H226 1.48, C30 1.91", "H226": "Si224 1.48"}, "loewdin_charges_e": {"Si224": 0.67, "H226": -0.08, "mean of all atoms": 0.04}, "gap_eV": {"r²SCAN+rVV10": 3.34, "HSE06-D3(BJ)": 3.96}, "band_edges_from_the_vacuum_eV": {"r²SCAN+rVV10": {"highest_filled": -5.98, "lowest_empty": -2.64}, "HSE06-D3(BJ)": {"highest_filled": -6.36, "lowest_empty": -2.4}}, "dipole_e_Å": -2.43}, {"state": "the arriving gas", "is": "an atom of H", "bonded_neighbours_Å": {"H228": "none"}, "loewdin_charges_e": {"H228": 0.0, "mean of all atoms": 0.0}, "moments_muB": {"molecule": 1.0, "H228": 1.0}}, {"state": "the path's start", "is": "no minimum, but the point from which DFT's free relaxation began, as the potential's search placed it", "energy_eV": -0.03, "lengths_Å": {"H228–H226": 2.46, "Si224–H226": 1.48}}, {"state": "the path's end", "is": "a minimum", "energy_eV": -0.8, "lengths_Å": {"H228–H226": 0.74, "Si224–H226": 3.44}, "stiff_vibrations_per_cm": [2159, 2166, 2197, 2228, 4390], "bonded_neighbours_Å": {"Si224": "H227 1.48, H225 1.48, C30 1.90", "H226": "H228 0.74", "H228": "H226 0.74"}, "loewdin_charges_e": {"Si224": 0.51, "H226": 0.03, "H228": 0.04, "mean of all atoms": 0.04}, "moments_muB": {"cell": 1.0, "Si224": 0.66}, "gap_eV": {"r²SCAN+rVV10": 2.16, "HSE06-D3(BJ)": 2.58}, "dipole_e_Å": -2.45}, {"state": "the surface after the step", "is": "a minimum", "stiff_vibrations_per_cm": [2159, 2166, 2197, 2228], "bonded_neighbours_Å": {"Si224": "H227 1.48, H225 1.48, C30 1.90"}, "loewdin_charges_e": {"Si224": 0.5, "mean of all atoms": 0.04}, "moments_muB": {"cell": 1.0, "Si224": 0.68}, "gap_eV": {"r²SCAN+rVV10": 2.17, "HSE06-D3(BJ)": 2.59}, "band_edges_from_the_vacuum_eV": {"r²SCAN+rVV10": {"highest_filled": -5.06, "lowest_empty": -2.89}, "HSE06-D3(BJ)": {"highest_filled": -5.35, "lowest_empty": -2.76}}, "dipole_e_Å": -2.44}, {"state": "the leaving gas", "is": "a molecule of H₂", "lengths_Å": {"H228–H226": 0.74}, "stiff_vibrations_per_cm": [4430], "bonded_neighbours_Å": {"H226": "H228 0.74", "H228": "H226 0.74"}, "loewdin_charges_e": {"H226": 0.04, "H228": 0.04, "mean of all atoms": 0.04}, "homo_lumo_gap_eV": {"r²SCAN+rVV10": 10.91, "HSE06-D3(BJ)": 11.49}}]}, "structures": {"about": "Positions in Å of the reacting groups and the atoms that hold them, with the vacuum along +z. The slab is periodic in its plane, so two bonded atoms may be printed a cell apart. The minima and saddles are r²SCAN+rVV10's.", "the path's start": "C30 4.61 9.68 12.24; Si224 4.61 11.04 13.58; H225 3.40 11.90 13.57; H226 4.62 10.35 14.89; H227 5.81 11.90 13.57; H228 4.71 10.74 17.32", "the path's end": "C30 4.61 9.68 12.21; Si224 4.60 11.02 13.55; H225 3.34 11.80 13.67; H226 4.61 9.61 16.69; H227 5.76 11.93 13.59; H228 4.59 9.54 17.43"}, "run_times": ["relaxations with the learned potential PET-MAD and D3(BJ) (227 atoms): 103 s on 8 vCPUs (AMD EPYC).", "search for the step's paths with the learned potential PET-MAD and D3(BJ) (228 atoms): 6,861 s on 16 vCPUs (AMD EPYC).", "r²SCAN+rVV10 relaxation in our DFT code, with the learned potential PET-MAD choosing the steps, 3 runs (226 to 227 atoms): 102 to 744 s each on 16 vCPUs (AMD EPYC, AMD EPYC 9755).", "r²SCAN+rVV10 single point in our DFT code, with a search for lower electronic states, 5 runs (226 to 228 atoms): 314 to 597 s each on 16 vCPUs (AMD EPYC, AMD EPYC 9755).", "r²SCAN+rVV10 relaxation of a molecule in our DFT code, with the learned potential PET-MAD choosing the steps, 2 runs (1 to 2 atoms): 23 to 35 s each on 8 vCPUs (AMD EPYC).", "r²SCAN+rVV10 single point of a molecule in our DFT code, with a search for lower electronic states, 2 runs (1 to 2 atoms): 27 to 34 s each on 8 vCPUs (AMD EPYC).", "r²SCAN+rVV10 search for saddles and their ends in our DFT code, with the learned potential PET-MAD choosing the steps (228 atoms): 914 s on 16 vCPUs (AMD EPYC).", "rev-vdW-DF2 single point in our DFT code, with a search for lower electronic states, 2 runs (226 to 227 atoms): 130 to 318 s each on 16 vCPUs (AMD EPYC, AMD EPYC 9755).", "RPBE single point in our DFT code, with a search for lower electronic states, 2 runs (226 to 227 atoms): 101 to 276 s each on 16 vCPUs (AMD EPYC, AMD EPYC 9755).", "HSE06-D3(BJ) single point in our DFT code, with a search for lower electronic states (226 atoms): 28 s on one H100.", "ωB97M-V single point in our DFT code, with a search for lower electronic states (226 atoms): 98 s on one H100.", "rev-vdW-DF2 single point of a molecule in our DFT code, with a search for lower electronic states, 2 runs (1 to 2 atoms): 10 to 16 s each on 8 vCPUs (AMD EPYC).", "RPBE single point of a molecule in our DFT code, with a search for lower electronic states, 2 runs (1 to 2 atoms): 7 to 8 s each on 8 vCPUs (AMD EPYC).", "HSE06-D3(BJ) single point of a molecule in our DFT code, with a search for lower electronic states, 2 runs (1 to 2 atoms): 8 to 14 s each on 8 vCPUs (AMD EPYC).", "ωB97M-V single point of a molecule in our DFT code, with a search for lower electronic states, 2 runs (1 to 2 atoms): 18 to 38 s each on 8 vCPUs (AMD EPYC).", "HSE06-D3(BJ) single point in our DFT code, with a search for lower electronic states (227 atoms): 28 s on one H200.", "ωB97M-V single point in our DFT code, with a search for lower electronic states (227 atoms): 87 s on one H200.", "rev-vdW-DF2 single points on 2 structures in our DFT code, with a search for lower electronic states (228 atoms): 385 s on 16 vCPUs (AMD EPYC).", "RPBE single points on 2 structures in our DFT code, with a search for lower electronic states (228 atoms): 378 s on 16 vCPUs (AMD EPYC).", "HSE06-D3(BJ) single points on 2 structures in our DFT code, with a search for lower electronic states (228 atoms): 54 s on one H200.", "ωB97M-V single points on 2 structures in our DFT code, with a search for lower electronic states (228 atoms): 176 s on one H200.", "r²SCAN+rVV10 force constants by finite differences in our DFT code, 3 runs (226 to 228 atoms): 1,188 to 2,174 s each on 16 vCPUs (AMD EPYC).", "r²SCAN+rVV10 force constants by finite differences in our DFT code, 2 runs (1 to 2 atoms): 24 to 30 s each on 8 vCPUs (AMD EPYC)."]}